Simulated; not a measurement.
{"formula": "ZnIn2Te3Se", "space_group": "P1", "property": "spin–orbit splittings at the band edges", "method": {"name": "r²SCAN with spin–orbit coupling", "program": "dft", "known_error": "In our tests on 11 semiconductors with no atom heavier than tellurium, r²SCAN's split-off energies were typically 5% under the measured ones (in Carrier and Wei, arXiv:cond-mat/0403409), while its gaps are usually too narrow, and its spin splittings have had only one test against measurement (Sakano et al., arXiv:1205.3005)."}, "notes": ["The bands, and so the gap, were made self-consistent with spin–orbit coupling, with no atom moved.", "Coordinates of k are in the reciprocal axes of the conventional cell.", "The remaining notes are on the crystal's structure and ground state.", "The gap in r²SCAN+rVV10 is typically 20 to 30% too narrow, by our tests.", "With spin–orbit coupling a gap in r²SCAN+rVV10 is usually too narrow, so it needn't be nearer the real one than the gap without."], "structure": {"cell": {"a": 6.047, "b": 6.06, "c": 7.409, "alpha": 65.96, "beta": 65.98, "gamma": 89.43}, "sites": [["Zn", "1a", 0, 0, 0], ["In", "1a", 0.2355, 0.7572, 0.4841], ["In", "1a", 0.4818, 0.5195, 0.9975], ["Te", "1a", 0.393, 0.3567, 0.7263], ["Te", "1a", 0.6425, 0.1416, 0.2621], ["Te", "1a", 0.8585, 0.9348, 0.7283], ["Se", "1a", 0.0877, 0.6283, 0.247]], "relaxed_in": "r²SCAN+rVV10", "starting_structure": "a calculated one from the Open Quantum Materials Database"}, "values": {"r²SCAN_gap_without_the_coupling_eV": 1.31, "r²SCAN_gap_with_the_coupling_eV": 1.09, "valence_top_at": "near k = (0, 0.01, 0)", "conduction_bottom_at": "near k = (0, 0, 0.01)", "valence_split_off_energy_eV": 0.71, "valence_spin_splitting_meV": 6, "valence_spin_splitting_coefficient_α_eV_Å": 0.41, "conduction_spin_splitting_meV": 7, "conduction_spin_splitting_coefficient_α_eV_Å": 0.39}, "ground_state": {"method": "r²SCAN+rVV10", "program": "dft", "energy_above_hull_meV_per_atom": 9, "magnetic_order": "none"}, "notes_on_the_results": {"notes": ["Without the coupling, the valence edge at Γ has three levels within 290 meV. With it, the second pair of levels there lies 157 meV lower than the first, and the third 823 meV lower. That fits one threefold level which the crystal field has split, with a split-off energy of 706 meV, though the levels' orbitals weren't examined.", "Without the coupling, the conduction edge isn't a threefold level that lies clear of the other bands, so it gets no split-off energy.", "Spins at the valence edge: the band's two branches lie 6.4 meV apart. The edge lies 0.012 Å⁻¹ from Γ, where time reversal makes them meet, and 1.7 meV higher than the band there. Near Γ they part by 2αk, with a linear coefficient α of 0.41 eV Å roughly along [2 −3 −1], 0.17 roughly along [3 0 2], and next to nothing at right angles to both. The edge's offset is partly in a direction with less splitting, and parts the levels only as 0.008 Å⁻¹ would at the largest α. The spins keep mostly to one axis, roughly along [2 3 −2]. Their component along it makes up 100% of their squared length, with each direction of k weighted by its splitting squared. But the spin–orbit field that splits the branches keeps less to one axis than the spins do, since they follow it more fully along some axes than along others. The field's share, which is the largest α² over the sum of α² along α's three principal axes, is 85%, and counts as the overall share. Rashba's pattern makes up 49% of the spins' squared length, with the same weights.", "Spins at the conduction edge: the band's two branches lie 6.8 meV apart. The edge lies 0.011 Å⁻¹ from Γ, where time reversal makes them meet, and under 1 meV lower than the band there. Near Γ they part by 2αk, with a linear coefficient α of 0.39 eV Å roughly along [0 1 3], 0.27 roughly along [3 −3 1], and 0.14 at right angles to both. The spins mix Rashba's pattern with Dresselhaus's. Their component along any one axis makes up at most 62% of their squared length, with each direction of k weighted by its splitting squared. Rashba's pattern makes up 56% of the spins' squared length, with the same weights."]}, "run_times": {"this_property": ["r²SCAN single point, 2 runs (7 atoms): 15 s (48 k-points) and 35 s (180 k-points) on 4 vCPUs (AMD EPYC).", "r²SCAN single point with band energies (7 atoms, 48 k-points, bands at 196 k-points): 14 s on 16 vCPUs (AMD EPYC).", "r²SCAN single point with band energies (7 atoms, 48 k-points, bands at 22 k-points): 16 s on 4 vCPUs (AMD EPYC).", "r²SCAN+SOC single point with band energies (7 atoms, 48 k-points, with a search for the band edges over many further k-points): 43 s on 16 vCPUs (AMD EPYC).", "Together these used 20 vCPU-minutes."]}}